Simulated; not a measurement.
{"formula": "Cr2VSe4", "space_group": "C2/m", "property": "Bader charges", "method": {"name": "r²SCAN, with Bader's analysis of the density", "program": "our DFT code", "known_error": "In our tests on over 100 crystals, our DFT code's and VASP's mean charges of an element differed by 0.01 e in the median, and by about 0.3 e at most, in perchlorates, where our DFT code's match a calculation with all the electrons."}, "notes": ["Sites are numbered by element in the order of the structure's list, and are given only where an element's atoms differ by 0.05 e or more.", "A Bader charge is not an oxidation state: in a salt it's usually smaller, and in an alloy it also counts how the atoms share the space.", "Our own script averages the atoms' charges, and gives any maximum of the density on a bond between two like atoms of a non-metal or metalloid to those atoms.", "The remaining notes are on the crystal's structure and ground state.", "r²SCAN can choose the wrong magnetic order, or give one to a crystal that really has none."], "caution": "The crystal's structure or ground state is in some doubt; see the notes after the results.", "values": {"mean_charges_e": {"Cr": 1.24, "V": 1.25, "Se": -0.94}, "charges_of_unlike_sites_e": {"Se1": -0.87, "Se2": -1.0}, "mean_basin_volumes_Å3": {"Cr": 10.5, "V": 11.5, "Se": 26.2}}, "structure": {"cell": {"a": 13.459, "b": 3.613, "c": 6.381, "beta": 117.82}, "sites": [["Cr", "4i", 0.2546, 0, 0.271], ["V", "2a", 0, 0, 0], ["Se", "4i", 0.1268, 0, 0.4579], ["Se", "4i", 0.367, 0, 0.0338]], "relaxed_in": "r²SCAN", "starting_structure": "a calculated one from the Open Quantum Materials Database"}, "ground_state": {"method": "r²SCAN", "program": "our DFT code", "energy_above_hull_meV_per_atom": 0, "magnetic_order": "antiferromagnetic"}, "notes_on_the_results": {"notes": ["The remaining notes are on the crystal's structure and ground state.", "In its magnetic order, a distortion strains the crystal by up to 0.3% and shifts atoms by up to 0.03 Å, which is averaged out in the structure that is given.", "Without a U, the gap in r²SCAN of a compound with moments on an open d shell can be several times too narrow."]}, "run_times": {"this_property": ["Our DFT code, r²SCAN single point with Bader charges (14 atoms, 180 k-points, spin-polarised): 44 s on 16 vCPUs (AMD EPYC)."]}}